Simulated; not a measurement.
{"formula": "Gd2(CN2)NBr", "space_group": "Cmmm", "property": "magnetic ground state among collinear orders", "method": {"name": "r²SCAN", "program": "dft", "known_error": "On compounds whose moments are Gd's in our tests, it told rightly whether a magnet has a net moment or is an antiferromagnet in 74 of 88, and gave a net moment to 14 of the 68 antiferromagnets. Its competing phases and elements may have used any of our builds. Put on one zero, their energies agreed within 0.13 meV per atom in nine of ten, but about one magnetic run in fifty ended in another state."}, "notes": ["The moments are spins alone, and a site's is that within a sphere whose radius is about 0.4 of its atom's shortest bond.", "A label such as Gd1 counts that element's sites, in the structure's order.", "The gap in r²SCAN is typically 20 to 30% too narrow, by our tests."], "caution": "Some of these results are doubtful; see the notes after them.", "values": {"magnetic_order": "antiferromagnetic", "kind_of_order_is_decided_in_this_method": false, "net_moment_μB_per_formula_unit": 0.0, "site_moments_μB": {"Gd1": [6.83, -6.83], "Gd2": [6.85, -6.85]}, "list_of_orders": [{"order": "the ground state's order (spins opposed in all of the Gd2–Gd2 pairs at 3.52 Å, all of the Gd1–Gd1 pairs at 4.08 Å, all at 5.24 Å and none of the Gd2–Gd2 pairs at 5.59 Å)", "energy_meV_per_magnetic_atom": -4.2}, {"order": "spins opposed in all of the Gd2–Gd2 pairs at 3.52 Å, none of the Gd1–Gd1 pairs at 4.08 Å, all at 5.24 Å and half of the Gd2–Gd2 pairs at 5.59 Å", "energy_meV_per_magnetic_atom": -4.1}, {"order": "spins opposed in all of the Gd2–Gd2 pairs at 3.52 Å, all of the Gd1–Gd1 pairs at 4.08 Å, all at 5.24 Å and all of the Gd2–Gd2 pairs at 5.59 Å", "energy_meV_per_magnetic_atom": -4.1}, {"order": "parallel spins", "energy_meV_per_magnetic_atom": 0}]}, "structure": {"cell": {"a": 9.314, "b": 13.211, "c": 3.777}, "sites": [["Gd", "4g", 0.2187, 0, 0], ["Gd", "4j", 0, 0.3668, 0.5], ["C", "4e", 0.25, 0.25, 0], ["N", "4h", 0.3463, 0, 0.5], ["N", "8p", 0.1705, 0.324, 0], ["Br", "4j", 0, 0.1267, 0.5]], "relaxed_in": "r²SCAN", "starting_structure": "a calculated one, made by putting other elements into a structure from the Materials Project or the Crystallography Open Database and relaxing it with the learned potential PET-OMat"}, "ground_state": {"method": "r²SCAN", "program": "dft", "energy_above_hull_meV_per_atom": 0}, "notes_on_the_results": {"notes": ["By their coarse meshes of k-points, the list's energies can be several meV off.", "The magnetic order is undecided, since the lowest states are too close to rank with confidence. One of them has a net moment of 7.0 μB per formula unit, and the values are for another. Spins are opposed in all of the Gd2–Gd2 pairs at 3.52 Å and in half of the Gd1–Gd2 pairs at 3.68 Å.", "This is the lowest state found from 24 collinear starts. The list's distances and energies, per Gd, are from rougher runs with fewer k-points, on the structure relaxed from parallel spins. With the full k-points, and relaxed only where that promised a gain, this state lies 4.1 meV per Gd below parallel spins. Relaxing this order promised next to no gain, so its structure is the one to which the parallel start relaxed. The list leaves out further states, from −3.9 up."]}}